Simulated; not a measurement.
{"formula": "Ba2GaGeN", "space_group": "P2_1/m", "property": "point defect", "of": {"defect": "V on Ga's site"}, "method": {"name": "r²SCAN+rVV10 supercell at one k-point, searched from several starting structures in PBEsol, relaxed in VASP, given its energies by single points in our DFT code, corrected for its size, and set against HSE06's band edges", "program": "VASP 6.6.1 for the supercells' structures, with our DFT code for their energies, our DFT code for the band edges and the permittivity, and pydefect 0.10.1 for the correction", "known_error": "Twenty-nine levels of Ti to Cu, nearly all in tetrahedral semiconductors, were 0.2 eV from measured ones on average, but both in gaps of over 3.5 eV were 0.8 too high; formation energies were 0.5 eV off for Schottky and Frenkel pairs, nearly all in halides, and a like calculation of neutral oxygen vacancies was 0.8 eV off; those tests had no host whose gap r²SCAN closes. All those tests but the oxygen vacancies' had VASP's energies for the supercells, and not our DFT code's. The cells weren't relaxed again in our DFT code, which would usually change the energies only slightly."}, "notes": ["Where V has a partly filled d or f shell, its levels are less sure, since r²SCAN misplaces such a shell.", "N₂ is taken as no richer than at 1000 K and 1 bar, and all else is at 0 K.", "Only the nearest neighbours are listed, so longer bonds may be left out."], "caution": "Some of these results are doubtful; see the notes after them.", "structure": {"cell": {"a": 7.246, "b": 4.184, "c": 9.265, "beta": 108.86}, "sites": [["Ba", "2e", 0.1887, 0.25, 0.3819], ["Ba", "2e", 0.2033, 0.25, 0.9609], ["Ga", "2e", 0.5398, 0.25, 0.754], ["Ge", "2e", 0.6575, 0.25, 0.297], ["N", "2e", 0.8146, 0.25, 0.8281]], "relaxed_in": "r²SCAN+rVV10", "starting_structure": "a measured one from the Crystallography Open Database"}, "values": {"host_band_gap_eV": 0.38, "stable_charges": [1, 0], "further_charges_may_be_stable": true, "transition_levels": [{"charges": "+1/0", "above_valence_band_eV": null, "below_conduction_band_eV": null}], "formation_energy_with_fermi_level_at_valence_band_top_eV": {"+2": 2.99, "+1": 2.92, "0": null}, "formation_energy_with_fermi_level_in_mid_gap_eV": 3.11, "growth_for_these_energies": {"favours_the_defect": "most", "chemical_potentials_from_elements_at_0_K_eV": {"V": -3.38, "Ga": -0.69}, "in_equilibrium_with": ["solid Ba₃Ga₂Ge₂ (structure by analogy)", "solid BaGe from the Materials Project", "solid Ba₂VN₃ from the Materials Project"]}, "unpaired_electrons": {"+1": 1}}, "ground_state": {"method": "r²SCAN+rVV10", "program": "our DFT code", "energy_above_hull_meV_per_atom": 0, "magnetic_order": "none"}, "notes_on_the_results": {"notes": ["Charges from +2 to 0 were calculated, in a supercell of 50 atoms whose images lie 10.6 Å apart. There, at one mean-value k-point, away from Γ, VASP relaxed 15 defect structures with PBEsol, and then, with r²SCAN+rVV10, the best at each charge that the defect held. A relaxation stops, often at its first step in the second functional, once it is predicted to gain under 4 meV more in the first or 8 meV in the second, and that gain is counted. One that runs out of steps may have up to 50 meV left. The size correction (after Kumagai and Oba) uses a static permittivity of 16 to 39 by axis, from our DFT code's perturbation theory with r²SCAN. That functional gives this crystal a direct gap of only 0.51 eV, so the permittivity is a rough one, from a coarse k-mesh that avoids the points of high symmetry.", "Aligned by the mean electrostatic potential, HSE06's valence-band top lies 0.18 eV below r²SCAN+rVV10's, and its conduction-band bottom 0.17 eV above r²SCAN+rVV10's, whose gap is 0.03 eV with the supercell's settings. Since its bands meet or nearly do, r²SCAN+rVV10's edges needn't be the same states as HSE06's, so whatever rests on them is rough. Unless it is said below, a deep level stays put while those edges move, so its depth changes by that edge's shift.", "The formation energies and levels are from single points in our DFT code with r²SCAN+rVV10, at the same k-point, on the structures that VASP relaxed: the perfect cell's and the defect's at charges of +2, +1 and 0. The elements' energies are our DFT code's too, as the chemical potentials are. The structures, the spins, the orbitals that decide which states count and the band masses are VASP's. So are r²SCAN's own gap and band edges above.", "The level (+1/0) isn't given: a further electron may well be held like the one before it, but this method can't show how deeply. It isn't known whether the defect can turn negative.", "At a charge of +1, with one unpaired electron and 77% of the atoms' spin on one V, it has 1 N at 1.73 Å and 2 Ge at 2.47 Å, where Ga had 1 N at 1.89 Å and 2 Ge at 2.49 Å.", "At a charge of +2 it or the atoms near it can rearrange, but the best such structure that was found misses being stable by 0.06 eV where it comes nearest: it has 1 N at 1.70 Å and 2 Ge at 2.48 Å, where Ga had 1 N at 1.89 Å and 2 Ge at 2.49 Å, and lies 0.8 Å off the site.", "These further numbers aren't settled. By r²SCAN+rVV10's own states, at +2, +1 and 0, (+1/0) lies 0.01 eV inside the conduction band. A carrier in a wide orbital is counted from its band edge there, and moves with it from r²SCAN to HSE06. The energy of so spread an electron depends on the cell. At its one k-point, the perfect crystal's lowest empty level lies 0.29 eV above the conduction-band bottom.", "These numbers aren't settled, and are only for information. With the Fermi level at the valence-band top, the formation energy came out at 3.29 eV or less at a charge of 0. A bound isn't a run's energy, but that of the next charge with a weakly bound carrier added.", "The remaining notes are on the crystal's structure and ground state.", "In r²SCAN+rVV10, a gap as narrow as this crystal's is often half the real one, or less."]}, "run_times": {"this_property": ["Our DFT code, r²SCAN single point, 2 runs (10 atoms): 8 s (36 k-points) and 14 s (144 k-points) on 4 vCPUs (AMD EPYC).", "Our DFT code, r²SCAN single point with band energies (10 atoms, 96 k-points, bands at 160 k-points): 14 s on 16 vCPUs (AMD EPYC).", "Our DFT code, r²SCAN single point with band energies, 2 runs (10 atoms, 96 k-points): 13 s (bands at 15 k-points) and 14 s (bands at 22 k-points) on 4 vCPUs (AMD EPYC).", "Our DFT code, HSE06 single point with band energies, 4 runs (10 atoms, 70 k-points): from 3.0 min (bands at 2 k-points) to 6.0 min (bands at 14 k-points) on 16 vCPUs (AMD EPYC), summing to 18 min.", "Our DFT code, r²SCAN single point with band energies (10 atoms, 72 k-points, bands at 4 k-points): 13 s on 4 vCPUs (AMD EPYC).", "Our DFT code, r²SCAN DFPT permittivity and Born charges with their ground state (10 atoms, 36 k-points): 2.1 min on 16 vCPUs (AMD EPYC).", "Our DFT code, r²SCAN DFPT Γ-point phonons with their ground state (10 atoms, 36 k-points): 7.4 min on 16 vCPUs (AMD EPYC).", "pydefect, finite-size charge corrections, 11 runs: 2 to 3 s each on 4 vCPUs (AMD EPYC), summing to 29 s.", "Our DFT code, r²SCAN+rVV10 single point, 4 runs (50 atoms, 1 k-point): from 27 s (charged cell) to 85 s (spin-polarised, charged cell) on 4 vCPUs (Intel Xeon), summing to 4.1 min.", "Our DFT code, r²SCAN+rVV10 single point with band energies (10 atoms, 72 k-points, bands at 4 k-points): 21 s on 4 vCPUs (Intel Xeon).", "Its runs, timed or not, include those on the perfect crystal, and any on an element, but not those behind its hull of competing phases."]}}